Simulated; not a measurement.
{"formula": "Rb2(N3)I", "space_group": "P4/mbm", "property": "lattice thermal conductivity", "of": {"temperature_K": 600}, "method": {"name": "the phonons' Boltzmann equation with three-phonon, four-phonon and isotope scattering, and wave-like tunnelling between branches, on forces from r²SCAN+rVV10", "program": "The DFT code, phono3py 4.13 and FourPhonon 1.3, with our own scripts for the force constants", "known_error": "In our tests near 300 K, some in PBEsol, crystals that were too anharmonic for this method or had imaginary modes came out at 0.3 to 4 times the measured value."}, "notes": ["The crystal is taken as perfectly ordered, and any mixing of its elements on one kind of site, as in a solid solution, would usually lower the conductivity, and greatly if their masses differ widely.", "Wavevectors q are in the reciprocal axes of the conventional cell.", "The values leave out spin–orbit coupling.", "The remaining notes are on the crystal's structure and ground state.", "r²SCAN makes azides too stable beside N₂. So an azide can seem stable though the real one would release energy by giving off N₂.", "The gap in r²SCAN+rVV10 is typically 20 to 30% too narrow, by our tests.", "With spin–orbit coupling a gap in r²SCAN+rVV10 is usually too narrow, so it needn't be nearer the real one than the gap without."], "caution": "Some of these results are doubtful; see the notes after them.", "structure": {"cell": {"a": 6.218, "c": 7.924}, "sites": [["Rb", "4e", 0, 0, 0.2631], ["N", "2c", 0, 0.5, 0.5], ["N", "4h", 0.1339, 0.6339, 0.5], ["I", "2d", 0, 0.5, 0]], "relaxed_in": "r²SCAN+rVV10", "starting_structure": "a calculated one from the Materials Project"}, "values": {"conductivity_W_per_m_K": null}, "ground_state": {"method": "r²SCAN+rVV10", "program": "dft", "energy_above_hull_meV_per_atom": 0, "magnetic_order": "none"}, "notes_on_the_results": {"notes": ["The conductivity isn't settled, since at 600 K the calculated widths of its phonons are on average 29.5% of their frequencies, counting none as over 100%, and we trust this perturbation theory only up to 8%. Without four-phonon scattering, whose calculated rates are unsure once they are so high, the mean width would be 8.6%. The fitted force constants give no imaginary phonon.", "The solution itself came to 0.98 W/(m K), as a mean over directions. That and the figures below may be far off, and count as no values. In our tests, crystals that were too anharmonic mostly came out at 0.4 to 0.9 times their measured conductivities, but CuI at 4 times. The force constants were fitted to the forces in 76 randomly displaced supercells, with Born charges found by perturbation theory with r²SCAN.", "By direction, the solution came to 1.29 W/(m K) in the plane of a and b, and 0.36 along c.", "The heat capacity is 1.46 MJ/(m³ K). In displacements as large as classical thermal motion's, the cubic forces are 29% of the harmonic ones. The strongest bonds set that figure, which says little of a loosely held atom. Over all the modes, most of which carry little heat, the phonons' widths are on average 29.5% of their frequencies, and would be 8.6% without four-phonon scattering. Four-phonon collisions make 33% of the scattering of those that carry the heat.", "Half of the heat is carried by phonons below 34 cm⁻¹, and nine tenths below 70, in a spectrum that reaches 2123 and whose widest gap runs from 1366 to 2100. Half is carried by free paths of over 4.3 nm, in modes that hold 1.1% of the heat capacity. Half is carried by phonons that are faster than 1.7 km/s, and half by those that live longer than 2.2 ps. These medians follow whichever modes still carry the heat, so more scattering can raise them. Those figures are of the mean over directions. In the worst one, half of the heat is carried by modes that hold 0.51% of the heat capacity, and the carriers' velocities have a median component that way of 1.2 km/s, and their lifetimes a median of 2.3 ps. In the best, those are 0.66%, 1.2 km/s and 2.2 ps.", "By frequency, in steps of 10 cm⁻¹ from zero, the shares of the heat are 7, 23, 14, 16, 13, 10, 6, 4 and 2%, with 4% above 90. By branch, counted from the lowest at each wavevector, the first 6 carry 17, 30, 26, 4, 3 and 2%, and the other 30 together 18%.", "These are the 8 modes with the largest shares of the heat on this mesh of 847 wavevectors, each with its number of equivalent wavevectors, its frequency, speed and lifetime, and their joint share: branch 2 at q = (1/11, 0, 0), ×4, 10 cm⁻¹, 1.9 km/s, 48 ps, 6.2%; branch 3 at q = (0, 0, 1/7), ×2, 17 cm⁻¹, 2.9 km/s, 23 ps, 4.3%; branch 3 at q = (1/11, 0, 0), ×4, 15 cm⁻¹, 3.1 km/s, 13 ps, 4.1%; branch 2 at q = (1/11, 1/11, 1/7), ×8, 16 cm⁻¹, 1.7 km/s, 21 ps, 3.7%; branch 1 at q = (1/11, 0, 1/7), ×8, 14 cm⁻¹, 1.7 km/s, 18 ps, 3.7%; branch 3 at q = (1/11, 1/11, 0), ×4, 22 cm⁻¹, 3.1 km/s, 8.7 ps, 2.6%; branch 3 at q = (2/11, 1/11, 0), ×8, 34 cm⁻¹, 2.9 km/s, 3.8 ps, 1.6%; branch 3 at q = (1/11, 0, 1/7), ×8, 23 cm⁻¹, 2.9 km/s, 2.7 ps, 1.5%. The modes nearest Γ also stand for the longer waves that the mesh misses, so their shares, and those of the lowest frequencies, depend on the mesh. The four-phonon rates are sampled at random, so the lifetime and share of a mode that is scattered mostly that way can be far off.", "It would be 23% higher without four-phonon scattering, the same with one isotope of each element, and the same by relaxation times, which treat every collision as resisting the flow. Tunnelling between modes gives 68% of it, or 0.67 W/(m K), which is left out of the shares of the heat above. Our own correction for the longest sound waves, which phono3py's mesh samples poorly, gives 4% of the conductivity. In grains of 100 nm, whose walls scatter every phonon, it is 0.94 W/(m K), or 96% as much. That includes 0.67 W/(m K) of tunnelling, which was calculated again with the walls' scattering added to the modes' widths. Of the heat in those grains, tunnelling aside, half is carried below 37 cm⁻¹ and nine tenths below 73, and the lowest three branches carry 69%. With tunnelling, the conductivity within such a grain is 1.25 W/(m K) along a, 1.25 along b and 0.32 along c. Tunnelling isn't calculated again for the mean values without four-phonon scattering and with one isotope of each element, but is held at 0.67 W/(m K).", "By the fitted force constants, the lowest optical mode at Γ is 53 cm⁻¹, moving the atoms mostly along c, with 98% of its kinetic energy on I; and the lowest mode of the waves that double the cell, at Z, is 33 cm⁻¹, moving the atoms mostly perpendicular to c, with 64% of its kinetic energy on I and 36% on Rb. Under 40 cm⁻¹ the fit can be off by tens of cm⁻¹, and can hide a weak instability. A mode can be low because its atoms are heavy, so these shares needn't show which atom is held most loosely.", "At 600 K its phonons are strongly damped. Heat then also shifts their frequencies, which is left out, and can change the value by a third or more. The widths and the four-phonon share may be too high, and the conductivity too low, since the crystal has stiff bonds, with phonons up to 2123 cm⁻¹, and where such bonds swing, as in a molecular ion, this method can overstate four-phonon scattering.", "A separate calculation of its harmonic spectrum, by frozen waves, found no imaginary mode at its own wavevectors."]}, "run_times": {"this_property": ["Drawing of randomly displaced supercells: 1 s on 4 vCPUs (Intel Xeon).", "r²SCAN+rVV10 single point, 60 runs: from 7 s (60 atoms, 2 k-points) to 20 s (60 atoms, 2×2×2 k-mesh) on 16 vCPUs (AMD EPYC), summing to 11 min.", "r²SCAN+rVV10 single point, 20 runs: from 12 s to 21 s (both of those: 36 atoms, 4 k-points) on 4 vCPUs (AMD EPYC), summing to 5.1 min.", "r²SCAN DFPT permittivity and Born charges with their ground state (12 atoms, 36 k-points, further k-points of its own for the field's response): 12 s on 16 vCPUs (AMD EPYC).", "phono3py and FourPhonon, phonon Boltzmann transport with three-phonon scattering and randomly sampled four-phonon processes, after a fit of force constants to given forces (12 atoms, 847 three-phonon q-points): 2.9 min on 16 vCPUs (Intel Xeon).", "Together these used 4.1 vCPU-hours."]}}